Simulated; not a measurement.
{"formula": "Na3Y2NpSe6", "space_group": "C2/m", "property": "refractive index and optical absorption", "method": {"name": "r²SCAN+rVV10 by independent particles, moved to HSE06's gap, without excitons, local fields, phonons or spin–orbit coupling", "program": "dft", "known_error": "We have no test on magnets, and in our tests on 54 other crystals with direct gaps over 1.2 eV, it missed the refractive index measured below the gap by 3% on average."}, "notes": ["In a magnet one shift for all transitions is crude, and those within an ion's own shell, which colour many such crystals, are missing. With Np, spin–orbit coupling could lower the edge by anything from almost nothing to about 1.2 eV, and no value from this spectrum is corrected for that. If p, d or f levels of Np form a band edge, spin–orbit coupling mixes them, which can brighten a weak or forbidden transition, though not one that parity forbids, and can shrink the spread between polarisations. r²SCAN+rVV10 misplaces the f levels of Np, so the transitions from or to them are unreliable.", "Spin–orbit coupling, which is left out, splits a partly filled f shell, and may change the gap and this spectrum markedly.", "The onsets share the error of HSE06's gap. We have no test on such magnets, and in our tests on four magnetic dioxides of actinides HSE06 missed the measured gap by 0.3 eV on average.", "The remaining notes are on the crystal's structure and ground state.", "A partly filled 5f shell has several states in r²SCAN, and a calculation can end in one that is up to 0.1 eV per atom above the lowest, with another gap and another ranking of the magnetic orders.", "The ground state's moments on neptunium are the spins alone, without the orbital moments that spin–orbit coupling brings. The real moments on neptunium, and their order, may be quite different, or they may vanish.", "r²SCAN puts the filled 5f levels of neptunium too high and the empty ones too low, so the real gap may be much wider than r²SCAN's.", "With spin–orbit coupling a gap in r²SCAN+rVV10 is usually too narrow, so it needn't be nearer the real one than the gap without.", "r²SCAN+rVV10 can choose the wrong magnetic order, or give one to a crystal that really has none."], "caution": "The crystal's structure or ground state is in some doubt; see the notes after the results.", "values": {"refractive_index_at_long_wavelengths": 2.38, "electronic_permittivity": 5.65, "refractive_index_at_589_nm": 2.64, "refractive_index_at_589_nm_by_polarisation": {"perpendicular to the ab plane": 2.34, "along a": 2.76, "along b": 2.8}, "birefringence_at_long_wavelengths": 0.216, "birefringence_at_589_nm": 0.458, "abbe_number": null, "onset_of_direct_absorption_at_1_per_μm_eV": 2.23, "onset_above_band_gap_eV": 0.2, "onset_of_direct_absorption_at_10_per_μm_eV": 2.63, "direct_absorption_at_589_nm_per_μm": 0, "efficiency_of_an_ideal_solar_cell_0.5_μm_thick_by_direct_absorption_percent": 16.6}, "structure": {"cell": {"a": 7.203, "b": 12.478, "c": 7.259, "beta": 109.33}, "sites": [["Na", "2a", 0, 0, 0], ["Na", "4g", 0, 0.3344, 0], ["Y", "4h", 0, 0.1668, 0.5], ["Np", "2d", 0, 0.5, 0.5], ["Se", "4i", 0.2382, 0, 0.7349], ["Se", "8j", 0.2483, 0.33, 0.7346]], "relaxed_in": "r²SCAN+rVV10", "starting_structure": "a calculated one from the Alexandria database"}, "ground_state": {"method": "r²SCAN+rVV10", "program": "dft", "energy_above_hull_meV_per_atom": 3, "magnetic_order": "antiferromagnetic"}, "notes_on_the_results": {"notes": ["Every transition is moved up by 0.88 eV, which makes the least direct gap 2.14 eV, as in HSE06. The band gap in HSE06 is 2.03 eV, and without phonons nothing is absorbed between the two.", "The transition across r²SCAN+rVV10's least direct gap is weak: its Kane energy 2|p|²/m is 0.24 eV, as a mean over polarisations. The first transition at that point whose mean Kane energy is 1 eV or more lies 1.33 eV higher.", "Some polarisation reaches 1 per μm at 2.16 eV, and at 2.67 eV all of them do, a spread of 0.51 eV. The first polarisation lies along b and the last perpendicular to the ab plane, 90° apart.", "Up to 9 eV, the mean ε₂, smoothed by 0.1 eV, has peaks of 2.2 at 2.8 eV, 7.3 at 4.7 eV and 8.9 at 7.3 eV.", "The mean index rises by 0.2052 from 656 to 486 nm, for an Abbe number of 8.0, which doesn't count, since the crystal absorbs at or near those wavelengths.", "Sunlight (AM1.5G) offers 14.0 mA/cm² above the band gap of 2.03 eV, of which a film 500 nm thick on a mirror, with no reflection at its front, absorbs 10.5 by direct transitions. With only the radiative loss of a perfect absorber with that gap, a film's efficiency would be 16.6%.", "The remaining notes are on the crystal's structure and ground state.", "The ground state's band edges weren't searched for again with spin–orbit coupling, so its gap with that may be too wide."]}, "run_times": {"this_property": ["HSE06 single point with band energies, 2 runs (24 atoms, 12 k-points, bands at 5 k-points, spin-polarised): 12 to 22 min each on 32 vCPUs (Intel Xeon).", "PBEsol+U single point, 2 runs (24 atoms, 4 k-points, spin-polarised): 19 to 83 s each on 4 vCPUs (Intel Xeon).", "PBEsol+U single point (24 atoms, 4 k-points, spin-polarised): 62 s on 16 vCPUs (Intel Xeon).", "PBEsol+U search for the lowest filling of the orbitals (24 atoms, 4 k-points, spin-polarised, light settings): 3.1 min on 4 vCPUs (Intel Xeon).", "r²SCAN+rVV10 single point with independent-particle optics, 2 runs (24 atoms, 75 k-points, spin-polarised): 3.4 min (1 k-point for the optics, 80 empty bands) and 58 min (155 empty bands, k·p interpolation between the k-points) on 16 vCPUs (Intel Xeon).", "Together these used 35 vCPU-hours."]}}